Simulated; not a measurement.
{"material": "amorphous Sc₀.₇Al₀.₃O₁.₅ on GaN", "family": "amorphous insulators on GaN and silicon carbide", "design": {"channel": "GaN", "host": "Sc", "guest": "Al", "share": 0.3, "nitrogen": 0}, "what": "one periodic stack of amorphous Sc₀.₇Al₀.₃O₁.₅ and GaN(0001), with two interfaces", "formula": "Al14Ga120Sc32H18N120O78", "method": "Quenched from the melt with the learned potential PET-MAD, and partly relaxed in r²SCAN with the channel's inner planes held. The barriers use this stack's line-up, HSE06 edges for the channel, and dielectric-dependent PBE0 edges for the vibrating glass. The channel is two mirrored halves, whose backs are capped with hydrogen and face each other across a gap.", "check_against_measurements": {"summary": "Barriers for holes were compared with 18 photoemission values from three groups, mostly of simple oxides on GaN. A change of insulator within one group's values was 0.63 eV off, against 1.03 eV for predicting no change, but among the metal oxides alone it was hardly better than predicting no change. Barriers for electrons failed the same check (1.6 eV off, no better than no change), and oxynitrides, the interface's own dipole and the other properties are unchecked.", "properties": {"barrier for holes": {"bar": "missed, with an error in a change of 0.63 eV, where 0.5 was allowed and predicting no change gives 1.03", "least_change_taken_as_resolved": "0.65 eV"}}, "failed": {"barrier for electrons": "an error in a change of 1.63 eV, against a bar of 0.50 and 1.60 for predicting no change"}}, "known_limit": "Against 12 measured cases on GaN and SiC, ten of this method's conduction edges were within about 0.8 eV, as often high as low. MgO's was about 3 eV too low, and that of an oxide of Al and Ti 1.5 eV too high. So a change in the barrier for electrons between insulators was no better than predicting none.", "caveats": ["By our own rule, a cell is partly crystallised if its cations' strongest Bragg peak is over half a perfect crystal's. Glassy ones have 0.15 to 0.4 of it, and some lie between.", "The hybrid's gaps of these glasses can miss those of real films by about 2 eV either way. Silica's is 9.9 eV against a measured 8.9 (Afanas'ev and Stesmans, 2000), and MgO's barriers on GaN are 2.3 eV for holes and 0.1 for electrons, against a measured 1.2 and 2.8 (Supardan and colleagues, 2019)."], "quench_ps": 13.8, "partly_crystallised": false, "strongest_bragg_peak_of_the_cations": 0.213, "barriers_ev": {"electrons": 1.946, "holes": 1.197}, "r2scan_gap_at_one_k_point_ev": 2.412, "largest_force_left_ev_angstrom": 0.113, "structure_from_learned_potential": {"lattice_angstrom": [[9.567, 5.524, 0.0], [-9.567, 5.524, 0.0], [0.0, 0.0, 46.373]], "sites_fractional": [["Ga", 0.0007, 0.498, 0.605], ["Ga", 0.1693, 0.8302, 0.6028], ["Ga", 0.9979, 0.9979, 0.6013], ["Ga", 0.1695, 0.3327, 0.6044], ["Ga", 0.3355, 0.6595, 0.6078], ["Ga", 0.3344, 0.1632, 0.6044], ["Ga", 0.4988, 0.498, 0.6067], ["Ga", 0.6661, 0.8292, 0.6064], ["Ga", 0.5018, 0.9979, 0.6036], ["Ga", 0.6652, 0.3303, 0.6055], ["Ga", 0.8359, 0.6666, 0.6052], ["Ga", 0.8346, 0.1654, 0.6058], ["N", 0.17, 0.6625, 0.5917], ["N", 0.3343, 0.998, 0.5901], ["N", 0.1681, 0.1649, 0.5908], ["N", 0.3347, 0.4985, 0.591], ["N", 0.4995, 0.8281, 0.592], ["N", 0.5, 0.3324, 0.5917], ["N", 0.6681, 0.6638, 0.592], ["N", 0.8298, 0.9971, 0.5907], ["N", 0.6688, 0.1662, 0.5915], ["N", 0.8324, 0.4982, 0.5918], ["N", 0.0015, 0.8306, 0.5903], ["N", 0.0012, 0.3313, 0.5912], ["Ga", 0.1677, 0.6654, 0.5493], ["Ga", 0.3336, 0.0002, 0.5484], ["Ga", 0.1675, 0.1672, 0.5487], ["Ga", 0.3339, 0.5005, 0.5493], ["Ga", 0.4997, 0.8317, 0.5496], ["Ga", 0.5003, 0.334, 0.5494], ["Ga", 0.6667, 0.6662, 0.5497], ["Ga", 0.8317, 0.9995, 0.5489], ["Ga", 0.6674, 0.167, 0.5492], ["Ga", 0.8331, 0.4997, 0.5494], ["Ga", 0.9998, 0.8322, 0.5484], ["Ga", 0.0, 0.3328, 0.5492], ["N", 0.0, 0.5, 0.5352], ["N", 0.1667, 0.8333, 0.5352], ["N", 0.0, 0.0, 0.5352], ["N", 0.1667, 0.3333, 0.5352], ["N", 0.3333, 0.6667, 0.5352], ["N", 0.3333, 0.1667, 0.5352], ["N", 0.5, 0.5, 0.5352], ["N", 0.6667, 0.8333, 0.5352], ["N", 0.5, 0.0, 0.5352], ["N", 0.6667, 0.3333, 0.5352], ["N", 0.8333, 0.6667, 0.5352], ["N", 0.8333, 0.1667, 0.5352], ["Ga", 0.0, 0.5, 0.493], ["Ga", 0.1667, 0.8333, 0.493], ["Ga", 0.0, 0.0, 0.493], ["Ga", 0.1667, 0.3333, 0.493], ["Ga", 0.3333, 0.6667, 0.493], ["Ga", 0.3333, 0.1667, 0.493], ["Ga", 0.5, 0.5, 0.493], ["Ga", 0.6667, 0.8333, 0.493], ["Ga", 0.5, 0.0, 0.493], ["Ga", 0.6667, 0.3333, 0.493], ["Ga", 0.8333, 0.6667, 0.493], ["Ga", 0.8333, 0.1667, 0.493], ["N", 0.1667, 0.6667, 0.4792], ["N", 0.3333, 1.0, 0.4792], ["N", 0.1667, 0.1667, 0.4792], ["N", 0.3333, 0.5, 0.4792], ["N", 0.5, 0.8333, 0.4792], ["N", 0.5, 0.3333, 0.4792], ["N", 0.6667, 0.6667, 0.4792], ["N", 0.8333, 1.0, 0.4792], ["N", 0.6667, 0.1667, 0.4792], ["N", 0.8333, 0.5, 0.4792], ["N", 0.0, 0.8333, 0.4792], ["N", 1.0, 0.3333, 0.4792], ["Ga", 0.1667, 0.6667, 0.437], ["Ga", 0.3333, 1.0, 0.437], ["Ga", 0.1667, 0.1667, 0.437], ["Ga", 0.3333, 0.5, 0.437], ["Ga", 0.5, 0.8333, 0.437], ["Ga", 0.5, 0.3333, 0.437], ["Ga", 0.6667, 0.6667, 0.437], ["Ga", 0.8333, 1.0, 0.437], ["Ga", 0.6667, 0.1667, 0.437], ["Ga", 0.8333, 0.5, 0.437], ["Ga", 0.0, 0.8333, 0.437], ["Ga", 1.0, 0.3333, 0.437], ["N", 0.0, 0.5, 0.4232], ["N", 0.1667, 0.8333, 0.4232], ["N", 0.0, 0.0, 0.4232], ["N", 0.1667, 0.3333, 0.4232], ["N", 0.3333, 0.6667, 0.4232], ["N", 0.3333, 0.1667, 0.4232], ["N", 0.5, 0.5, 0.4232], ["N", 0.6667, 0.8333, 0.4232], ["N", 0.5, 0.0, 0.4232], ["N", 0.6667, 0.3333, 0.4232], ["N", 0.8333, 0.6667, 0.4232], ["N", 0.8333, 0.1667, 0.4232], ["Ga", 0.0, 0.5, 0.381], ["Ga", 0.1667, 0.8333, 0.381], ["Ga", 0.0, 0.0, 0.381], ["Ga", 0.1667, 0.3333, 0.381], ["Ga", 0.3333, 0.6667, 0.381], ["Ga", 0.3333, 0.1667, 0.381], ["Ga", 0.5, 0.5, 0.381], ["Ga", 0.6667, 0.8333, 0.381], ["Ga", 0.5, 0.0, 0.381], ["Ga", 0.6667, 0.3333, 0.381], ["Ga", 0.8333, 0.6667, 0.381], ["Ga", 0.8333, 0.1667, 0.381], ["N", 0.1667, 0.6667, 0.3672], ["N", 0.3333, 1.0, 0.3672], ["N", 0.1667, 0.1667, 0.3672], ["N", 0.3333, 0.5, 0.3672], ["N", 0.5, 0.8333, 0.3672], ["N", 0.5, 0.3333, 0.3672], ["N", 0.6667, 0.6667, 0.3672], ["N", 0.8333, 1.0, 0.3672], ["N", 0.6667, 0.1667, 0.3672], ["N", 0.8333, 0.5, 0.3672], ["N", 0.0, 0.8333, 0.3672], ["N", 1.0, 0.3333, 0.3672], ["H", 0.3333, 1.0, 0.3452], ["H", 0.1667, 0.1667, 0.3452], ["H", 0.3333, 0.5, 0.3452], ["H", 0.5, 0.8333, 0.3452], ["H", 0.6667, 0.6667, 0.3452], ["H", 0.6667, 0.1667, 0.3452], ["H", 0.8333, 0.5, 0.3452], ["H", 0.0, 0.8333, 0.3452], ["H", 1.0, 0.3333, 0.3452], ["Ga", 0.0007, 0.5013, 0.9996], ["Ga", 0.1725, 0.837, 0.0028], ["Ga", 0.0023, 0.0012, 0.0013], ["Ga", 0.169, 0.3406, 0.9994], ["Ga", 0.3343, 0.671, 0.0009], ["Ga", 0.3322, 0.1733, 0.9989], ["Ga", 0.5015, 0.5032, 0.0016], ["Ga", 0.6639, 0.8352, 0.9992], ["Ga", 0.4973, 0.0036, 0.998], ["Ga", 0.6688, 0.3372, 0.9997], ["Ga", 0.8333, 0.6669, 0.0032], ["Ga", 0.8346, 0.1687, 0.9983], ["N", 0.1658, 0.6667, 0.0146], ["N", 0.3351, 0.0085, 0.014], ["N", 0.1664, 0.1712, 0.0133], ["N", 0.3361, 0.5056, 0.0146], ["N", 0.5003, 0.8398, 0.0137], ["N", 0.5007, 0.3346, 0.0139], ["N", 0.6675, 0.671, 0.0144], ["N", 0.8338, 0.0013, 0.0128], ["N", 0.6668, 0.1676, 0.0123], ["N", 0.8346, 0.5002, 0.0145], ["N", 0.0025, 0.835, 0.0149], ["N", 0.9997, 0.3334, 0.0135], ["Ga", 0.1663, 0.6659, 0.0564], ["Ga", 0.3347, 0.0021, 0.056], ["Ga", 0.1673, 0.1678, 0.0557], ["Ga", 0.3335, 0.5007, 0.0562], ["Ga", 0.5002, 0.8347, 0.0557], ["Ga", 0.5001, 0.333, 0.0559], ["Ga", 0.6664, 0.6676, 0.0564], ["Ga", 0.8331, 0.0003, 0.0554], ["Ga", 0.6667, 0.1663, 0.055], ["Ga", 0.8336, 0.4992, 0.0563], ["Ga", 0.0006, 0.8338, 0.0567], ["Ga", 0.9999, 0.333, 0.0555], ["N", 0.0, 0.5, 0.0698], ["N", 0.1667, 0.8333, 0.0698], ["N", 0.0, 0.0, 0.0698], ["N", 0.1667, 0.3333, 0.0698], ["N", 0.3333, 0.6667, 0.0698], ["N", 0.3333, 0.1667, 0.0698], ["N", 0.5, 0.5, 0.0698], ["N", 0.6667, 0.8333, 0.0698], ["N", 0.5, 0.0, 0.0698], ["N", 0.6667, 0.3333, 0.0698], ["N", 0.8333, 0.6667, 0.0698], ["N", 0.8333, 0.1667, 0.0698], ["Ga", 0.0, 0.5, 0.112], ["Ga", 0.1667, 0.8333, 0.112], ["Ga", 0.0, 0.0, 0.112], ["Ga", 0.1667, 0.3333, 0.112], ["Ga", 0.3333, 0.6667, 0.112], ["Ga", 0.3333, 0.1667, 0.112], ["Ga", 0.5, 0.5, 0.112], ["Ga", 0.6667, 0.8333, 0.112], ["Ga", 0.5, 0.0, 0.112], ["Ga", 0.6667, 0.3333, 0.112], ["Ga", 0.8333, 0.6667, 0.112], ["Ga", 0.8333, 0.1667, 0.112], ["N", 0.1667, 0.6667, 0.1258], ["N", 0.3333, 1.0, 0.1258], ["N", 0.1667, 0.1667, 0.1258], ["N", 0.3333, 0.5, 0.1258], ["N", 0.5, 0.8333, 0.1258], ["N", 0.5, 0.3333, 0.1258], ["N", 0.6667, 0.6667, 0.1258], ["N", 0.8333, 1.0, 0.1258], ["N", 0.6667, 0.1667, 0.1258], ["N", 0.8333, 0.5, 0.1258], ["N", 0.0, 0.8333, 0.1258], ["N", 1.0, 0.3333, 0.1258], ["Ga", 0.1667, 0.6667, 0.168], ["Ga", 0.3333, 1.0, 0.168], ["Ga", 0.1667, 0.1667, 0.168], ["Ga", 0.3333, 0.5, 0.168], ["Ga", 0.5, 0.8333, 0.168], ["Ga", 0.5, 0.3333, 0.168], ["Ga", 0.6667, 0.6667, 0.168], ["Ga", 0.8333, 1.0, 0.168], ["Ga", 0.6667, 0.1667, 0.168], ["Ga", 0.8333, 0.5, 0.168], ["Ga", 0.0, 0.8333, 0.168], ["Ga", 1.0, 0.3333, 0.168], ["N", 0.0, 0.5, 0.1818], ["N", 0.1667, 0.8333, 0.1818], ["N", 0.0, 0.0, 0.1818], ["N", 0.1667, 0.3333, 0.1818], ["N", 0.3333, 0.6667, 0.1818], ["N", 0.3333, 0.1667, 0.1818], ["N", 0.5, 0.5, 0.1818], ["N", 0.6667, 0.8333, 0.1818], ["N", 0.5, 0.0, 0.1818], ["N", 0.6667, 0.3333, 0.1818], ["N", 0.8333, 0.6667, 0.1818], ["N", 0.8333, 0.1667, 0.1818], ["Ga", 0.0, 0.5, 0.224], ["Ga", 0.1667, 0.8333, 0.224], ["Ga", 0.0, 0.0, 0.224], ["Ga", 0.1667, 0.3333, 0.224], ["Ga", 0.3333, 0.6667, 0.224], ["Ga", 0.3333, 0.1667, 0.224], ["Ga", 0.5, 0.5, 0.224], ["Ga", 0.6667, 0.8333, 0.224], ["Ga", 0.5, 0.0, 0.224], ["Ga", 0.6667, 0.3333, 0.224], ["Ga", 0.8333, 0.6667, 0.224], ["Ga", 0.8333, 0.1667, 0.224], ["N", 0.1667, 0.6667, 0.2378], ["N", 0.3333, 1.0, 0.2378], ["N", 0.1667, 0.1667, 0.2378], ["N", 0.3333, 0.5, 0.2378], ["N", 0.5, 0.8333, 0.2378], ["N", 0.5, 0.3333, 0.2378], ["N", 0.6667, 0.6667, 0.2378], ["N", 0.8333, 1.0, 0.2378], ["N", 0.6667, 0.1667, 0.2378], ["N", 0.8333, 0.5, 0.2378], ["N", 0.0, 0.8333, 0.2378], ["N", 1.0, 0.3333, 0.2378], ["H", 0.3333, 1.0, 0.2598], ["H", 0.1667, 0.1667, 0.2598], ["H", 0.3333, 0.5, 0.2598], ["H", 0.5, 0.8333, 0.2598], ["H", 0.6667, 0.6667, 0.2598], ["H", 0.6667, 0.1667, 0.2598], ["H", 0.8333, 0.5, 0.2598], ["H", 0.0, 0.8333, 0.2598], ["H", 1.0, 0.3333, 0.2598], ["Al", 0.3495, 0.3894, 0.9414], ["Al", 0.4462, 0.3903, 0.7175], ["O", 0.3049, 0.3261, 0.7472], ["O", 0.4809, 0.5564, 0.6979], ["O", 0.0571, 0.1484, 0.8071], ["O", 0.5693, 0.4899, 0.7467], ["O", 0.48, 0.8417, 0.8053], ["Sc", 0.6043, 0.0445, 0.7899], ["O", 0.3369, 0.052, 0.9082], ["O", 0.7481, 0.5603, 0.6957], ["Sc", 0.8163, 0.3522, 0.8132], ["Sc", 0.8537, 0.3405, 0.9345], ["O", 0.1686, 0.8523, 0.8574], ["O", 0.0263, 0.3649, 0.9101], ["O", 0.7363, 0.9578, 0.787], ["O", 0.8805, 0.5358, 0.7568], ["O", 0.0034, 0.9726, 0.961], ["O", 0.3349, 0.6945, 0.9614], ["O", 0.4904, 0.5156, 0.6457], ["Sc", 0.7431, 0.0459, 0.8569], ["O", 0.0969, 0.9483, 0.6869], ["Al", 0.335, 0.4849, 0.6696], ["O", 0.8059, 0.4445, 0.8492], ["O", 0.9502, 0.187, 0.8603], ["O", 0.608, 0.6389, 0.8031], ["O", 0.6569, 0.6943, 0.917], ["Sc", 0.17, 0.0745, 0.9252], ["O", 0.4919, 0.2508, 0.7085], ["O", 0.6937, 0.853, 0.844], ["Sc", 0.8752, 0.3728, 0.7388], ["Sc", 0.1775, 0.5245, 0.9341], ["O", 0.8633, 0.6821, 0.6463], ["O", 0.9807, 0.48, 0.6444], ["O", 0.0235, 0.3789, 0.8103], ["O", 0.2099, 0.341, 0.8597], ["O", 0.0028, 0.4833, 0.9602], ["Al", 0.076, 0.2535, 0.8911], ["O", 0.9091, 0.6762, 0.8076], ["O", 0.8356, 0.1639, 0.9577], ["O", 0.4552, 0.2439, 0.858], ["Sc", 0.8415, 0.0045, 0.9372], ["O", 0.9403, 0.7883, 0.7491], ["O", 0.4837, 0.9951, 0.643], ["O", 0.8689, 0.3629, 0.696], ["O", 0.0172, 0.1164, 0.7491], ["Sc", 0.0327, 0.7094, 0.8907], ["O", 0.6826, 0.8289, 0.6461], ["O", 0.1392, 0.9001, 0.7936], ["Sc", 0.4388, 0.4649, 0.7809], ["O", 0.8804, 0.7412, 0.8617], ["O", 0.6348, 0.3678, 0.8066], ["O", 0.1606, 0.8216, 0.6433], ["Sc", 0.4894, 0.1604, 0.6676], ["O", 0.2539, 0.2787, 0.9098], ["O", 0.5285, 0.3729, 0.9125], ["Sc", 0.6756, 0.3735, 0.882], ["O", 0.2041, 0.3777, 0.961], ["Sc", 0.7652, 0.6104, 0.7363], ["Al", 0.0206, 0.8424, 0.6566], ["Al", 0.619, 0.8036, 0.8082], ["O", 0.8529, 0.1607, 0.6453], ["O", 0.9963, 0.9825, 0.6416], ["Al", 0.0077, 0.7136, 0.775], ["O", 0.2977, 0.3085, 0.692], ["O", 0.5405, 0.0073, 0.8696], ["O", 0.6559, 0.1981, 0.911], ["Sc", 0.819, 0.4723, 0.6675], ["Sc", 0.3822, 0.0628, 0.729], ["O", 0.1444, 0.6669, 0.7811], ["Sc", 0.9966, 0.9509, 0.7227], ["Sc", 0.7215, 0.5622, 0.8262], ["O", 0.7354, 0.9908, 0.9007], ["O", 0.3303, 0.2056, 0.9581], ["Sc", 0.3721, 0.0212, 0.865], ["O", 0.4542, 0.0063, 0.9588], ["O", 0.7295, 0.1583, 0.8241], ["Sc", 0.0274, 0.851, 0.8307], ["Al", 0.5868, 0.0081, 0.9058], ["O", 0.01, 0.1576, 0.6909], ["Sc", 0.9087, 0.1427, 0.7794], ["Al", 0.1423, 0.5021, 0.7825], ["Sc", 0.3109, 0.8657, 0.7942], ["O", 0.0304, 0.85, 0.9151], ["O", 0.0551, 0.3898, 0.7519], ["Al", 0.3175, 0.8314, 0.941], ["O", 0.1824, 0.3346, 0.6444], ["O", 0.8497, 0.6719, 0.9631], ["Al", 0.5143, 0.7161, 0.9346], ["O", 0.3356, 0.6544, 0.6486], ["O", 0.0078, 0.0914, 0.9105], ["Sc", 0.7118, 0.7374, 0.8763], ["O", 0.3341, 0.154, 0.6445], ["O", 0.8055, 0.8472, 0.6981], ["O", 0.4374, 0.9907, 0.7631], ["O", 0.4677, 0.8441, 0.9198], ["Sc", 0.146, 0.3094, 0.7222], ["O", 0.171, 0.8405, 0.9625], ["O", 0.8258, 0.5074, 0.9097], ["Sc", 0.8401, 0.9926, 0.6668], ["Sc", 0.3329, 0.8301, 0.6628], ["Sc", 0.3987, 0.3818, 0.8777], ["Al", 0.0772, 0.2773, 0.8328], ["Sc", 0.1919, 0.1402, 0.7745], ["O", 0.4232, 0.0551, 0.8189], ["Sc", 0.1741, 0.1545, 0.6669], ["O", 0.3908, 0.971, 0.6938], ["O", 0.3752, 0.5464, 0.9204], ["O", 0.3034, 0.5209, 0.7882], ["Sc", 0.0092, 0.3394, 0.6677], ["Sc", 0.6843, 0.537, 0.9371], ["O", 0.6004, 0.5325, 0.8631], ["Al", 0.4706, 0.2336, 0.8192], ["O", 0.356, 0.2695, 0.8004], ["O", 0.5094, 0.503, 0.9619], ["O", 0.2029, 0.0372, 0.7406], ["O", 0.6747, 0.3478, 0.9596], ["Al", 0.0053, 0.8136, 0.9516], ["O", 0.1808, 0.4577, 0.6922], ["O", 0.6552, 0.8401, 0.9596], ["O", 0.7734, 0.2204, 0.7687], ["Sc", 0.493, 0.19, 0.937], ["O", 0.6554, 0.3228, 0.646], ["O", 0.1803, 0.7023, 0.9157], ["Sc", 0.6547, 0.6627, 0.6739]]}, "structure_after_r2scan": {"lattice_angstrom": [[9.567, 5.524, 0.0], [-9.567, 5.524, 0.0], [0.0, 0.0, 46.373]], "sites_fractional": [["Ga", 0.0001, 0.4984, 0.605], ["Ga", 0.1691, 0.8308, 0.6029], ["Ga", 0.9979, 0.9984, 0.6015], ["Ga", 0.1693, 0.3336, 0.6043], ["Ga", 0.3352, 0.6603, 0.6077], ["Ga", 0.3342, 0.1638, 0.6045], ["Ga", 0.4985, 0.4987, 0.6067], ["Ga", 0.6664, 0.8298, 0.6064], ["Ga", 0.5013, 0.9982, 0.6036], ["Ga", 0.6647, 0.3305, 0.6055], ["Ga", 0.8361, 0.6672, 0.6053], ["Ga", 0.8344, 0.1653, 0.6056], ["N", 0.1697, 0.6633, 0.5917], ["N", 0.3339, 0.9984, 0.5901], ["N", 0.1678, 0.1655, 0.5909], ["N", 0.3346, 0.4993, 0.5909], ["N", 0.4996, 0.8288, 0.5921], ["N", 0.4997, 0.3328, 0.5917], ["N", 0.6684, 0.6644, 0.592], ["N", 0.8301, 0.9973, 0.5907], ["N", 0.6685, 0.1664, 0.5914], ["N", 0.832, 0.4987, 0.5918], ["N", 0.0015, 0.8313, 0.5904], ["N", 0.0009, 0.3318, 0.5911], ["Ga", 0.1677, 0.6656, 0.5494], ["Ga", 0.3335, 0.0002, 0.5485], ["Ga", 0.1675, 0.1673, 0.5488], ["Ga", 0.3339, 0.5007, 0.5493], ["Ga", 0.4997, 0.8319, 0.5497], ["Ga", 0.5002, 0.3341, 0.5495], ["Ga", 0.6668, 0.6663, 0.5498], ["Ga", 0.8317, 0.9996, 0.5489], ["Ga", 0.6673, 0.167, 0.5493], ["Ga", 0.833, 0.4999, 0.5495], ["Ga", 0.9998, 0.8323, 0.5485], ["Ga", 0.0001, 0.333, 0.5493], ["N", 0.0, 0.5, 0.5352], ["N", 0.1667, 0.8333, 0.5352], ["N", 0.0, 0.0, 0.5352], ["N", 0.1667, 0.3333, 0.5352], ["N", 0.3333, 0.6667, 0.5352], ["N", 0.3333, 0.1667, 0.5352], ["N", 0.5, 0.5, 0.5352], ["N", 0.6667, 0.8333, 0.5352], ["N", 0.5, 0.0, 0.5352], ["N", 0.6667, 0.3333, 0.5352], ["N", 0.8333, 0.6667, 0.5352], ["N", 0.8333, 0.1667, 0.5352], ["Ga", 0.0, 0.5, 0.493], ["Ga", 0.1667, 0.8333, 0.493], ["Ga", 0.0, 0.0, 0.493], ["Ga", 0.1667, 0.3333, 0.493], ["Ga", 0.3333, 0.6667, 0.493], ["Ga", 0.3333, 0.1667, 0.493], ["Ga", 0.5, 0.5, 0.493], ["Ga", 0.6667, 0.8333, 0.493], ["Ga", 0.5, 0.0, 0.493], ["Ga", 0.6667, 0.3333, 0.493], ["Ga", 0.8333, 0.6667, 0.493], ["Ga", 0.8333, 0.1667, 0.493], ["N", 0.1667, 0.6667, 0.4792], ["N", 0.3333, 1.0, 0.4792], ["N", 0.1667, 0.1667, 0.4792], ["N", 0.3333, 0.5, 0.4792], ["N", 0.5, 0.8333, 0.4792], ["N", 0.5, 0.3333, 0.4792], ["N", 0.6667, 0.6667, 0.4792], ["N", 0.8333, 1.0, 0.4792], ["N", 0.6667, 0.1667, 0.4792], ["N", 0.8333, 0.5, 0.4792], ["N", 0.0, 0.8333, 0.4792], ["N", 1.0, 0.3333, 0.4792], ["Ga", 0.1667, 0.6667, 0.437], ["Ga", 0.3333, 1.0, 0.437], ["Ga", 0.1667, 0.1667, 0.437], ["Ga", 0.3333, 0.5, 0.437], ["Ga", 0.5, 0.8333, 0.437], ["Ga", 0.5, 0.3333, 0.437], ["Ga", 0.6667, 0.6667, 0.437], ["Ga", 0.8333, 1.0, 0.437], ["Ga", 0.6667, 0.1667, 0.437], ["Ga", 0.8333, 0.5, 0.437], ["Ga", 0.0, 0.8333, 0.437], ["Ga", 1.0, 0.3333, 0.437], ["N", 0.0, 0.5, 0.4232], ["N", 0.1667, 0.8333, 0.4232], ["N", 0.0, 0.0, 0.4232], ["N", 0.1667, 0.3333, 0.4232], ["N", 0.3333, 0.6667, 0.4232], ["N", 0.3333, 0.1667, 0.4232], ["N", 0.5, 0.5, 0.4232], ["N", 0.6667, 0.8333, 0.4232], ["N", 0.5, 0.0, 0.4232], ["N", 0.6667, 0.3333, 0.4232], ["N", 0.8333, 0.6667, 0.4232], ["N", 0.8333, 0.1667, 0.4232], ["Ga", 0.0, 0.5, 0.381], ["Ga", 0.1667, 0.8333, 0.381], ["Ga", 0.0, 0.0, 0.381], ["Ga", 0.1667, 0.3333, 0.381], ["Ga", 0.3333, 0.6667, 0.381], ["Ga", 0.3333, 0.1667, 0.381], ["Ga", 0.5, 0.5, 0.381], ["Ga", 0.6667, 0.8333, 0.381], ["Ga", 0.5, 0.0, 0.381], ["Ga", 0.6667, 0.3333, 0.381], ["Ga", 0.8333, 0.6667, 0.381], ["Ga", 0.8333, 0.1667, 0.381], ["N", 0.1667, 0.6667, 0.3672], ["N", 0.3333, 1.0, 0.3672], ["N", 0.1667, 0.1667, 0.3672], ["N", 0.3333, 0.5, 0.3672], ["N", 0.5, 0.8333, 0.3672], ["N", 0.5, 0.3333, 0.3672], ["N", 0.6667, 0.6667, 0.3672], ["N", 0.8333, 1.0, 0.3672], ["N", 0.6667, 0.1667, 0.3672], ["N", 0.8333, 0.5, 0.3672], ["N", 0.0, 0.8333, 0.3672], ["N", 1.0, 0.3333, 0.3672], ["H", 0.3333, 1.0, 0.3452], ["H", 0.1667, 0.1667, 0.3452], ["H", 0.3333, 0.5, 0.3452], ["H", 0.5, 0.8333, 0.3452], ["H", 0.6667, 0.6667, 0.3452], ["H", 0.6667, 0.1667, 0.3452], ["H", 0.8333, 0.5, 0.3452], ["H", 0.0, 0.8333, 0.3452], ["H", 1.0, 0.3333, 0.3452], ["Ga", 0.9996, 0.5002, 0.9996], ["Ga", 0.1712, 0.8364, 0.0026], ["Ga", 0.0009, 0.0007, 0.001], ["Ga", 0.1681, 0.34, 0.9994], ["Ga", 0.3336, 0.67, 0.0008], ["Ga", 0.3308, 0.1727, 0.9989], ["Ga", 0.5002, 0.5024, 0.0015], ["Ga", 0.6627, 0.8347, 0.999], ["Ga", 0.4958, 0.0024, 0.998], ["Ga", 0.6672, 0.3362, 0.9996], ["Ga", 0.8318, 0.666, 0.003], ["Ga", 0.8335, 0.1678, 0.998], ["N", 0.1653, 0.6663, 0.0144], ["N", 0.3338, 0.0078, 0.014], ["N", 0.1652, 0.1704, 0.0133], ["N", 0.3351, 0.5049, 0.0146], ["N", 0.4992, 0.839, 0.0137], ["N", 0.4996, 0.334, 0.0139], ["N", 0.6664, 0.6705, 0.0143], ["N", 0.8328, 0.0007, 0.0127], ["N", 0.6658, 0.1667, 0.0122], ["N", 0.8336, 0.4995, 0.0144], ["N", 0.0014, 0.8345, 0.0147], ["N", 0.9987, 0.3326, 0.0135], ["Ga", 0.1663, 0.6658, 0.0562], ["Ga", 0.3345, 0.002, 0.0559], ["Ga", 0.167, 0.1677, 0.0557], ["Ga", 0.3334, 0.5007, 0.0562], ["Ga", 0.5, 0.8346, 0.0556], ["Ga", 0.5, 0.3329, 0.0559], ["Ga", 0.6662, 0.6675, 0.0562], ["Ga", 0.8329, 0.0003, 0.0553], ["Ga", 0.6665, 0.1662, 0.055], ["Ga", 0.8335, 0.4991, 0.0562], ["Ga", 0.0004, 0.8338, 0.0566], ["Ga", 0.9997, 0.3328, 0.0555], ["N", 0.0, 0.5, 0.0698], ["N", 0.1667, 0.8333, 0.0698], ["N", 0.0, 0.0, 0.0698], ["N", 0.1667, 0.3333, 0.0698], ["N", 0.3333, 0.6667, 0.0698], ["N", 0.3333, 0.1667, 0.0698], ["N", 0.5, 0.5, 0.0698], ["N", 0.6667, 0.8333, 0.0698], ["N", 0.5, 0.0, 0.0698], ["N", 0.6667, 0.3333, 0.0698], ["N", 0.8333, 0.6667, 0.0698], ["N", 0.8333, 0.1667, 0.0698], ["Ga", 0.0, 0.5, 0.112], ["Ga", 0.1667, 0.8333, 0.112], ["Ga", 0.0, 0.0, 0.112], ["Ga", 0.1667, 0.3333, 0.112], ["Ga", 0.3333, 0.6667, 0.112], ["Ga", 0.3333, 0.1667, 0.112], ["Ga", 0.5, 0.5, 0.112], ["Ga", 0.6667, 0.8333, 0.112], ["Ga", 0.5, 0.0, 0.112], ["Ga", 0.6667, 0.3333, 0.112], ["Ga", 0.8333, 0.6667, 0.112], ["Ga", 0.8333, 0.1667, 0.112], ["N", 0.1667, 0.6667, 0.1258], ["N", 0.3333, 1.0, 0.1258], ["N", 0.1667, 0.1667, 0.1258], ["N", 0.3333, 0.5, 0.1258], ["N", 0.5, 0.8333, 0.1258], ["N", 0.5, 0.3333, 0.1258], ["N", 0.6667, 0.6667, 0.1258], ["N", 0.8333, 1.0, 0.1258], ["N", 0.6667, 0.1667, 0.1258], ["N", 0.8333, 0.5, 0.1258], ["N", 0.0, 0.8333, 0.1258], ["N", 1.0, 0.3333, 0.1258], ["Ga", 0.1667, 0.6667, 0.168], ["Ga", 0.3333, 1.0, 0.168], ["Ga", 0.1667, 0.1667, 0.168], ["Ga", 0.3333, 0.5, 0.168], ["Ga", 0.5, 0.8333, 0.168], ["Ga", 0.5, 0.3333, 0.168], ["Ga", 0.6667, 0.6667, 0.168], ["Ga", 0.8333, 1.0, 0.168], ["Ga", 0.6667, 0.1667, 0.168], ["Ga", 0.8333, 0.5, 0.168], ["Ga", 0.0, 0.8333, 0.168], ["Ga", 1.0, 0.3333, 0.168], ["N", 0.0, 0.5, 0.1818], ["N", 0.1667, 0.8333, 0.1818], ["N", 0.0, 0.0, 0.1818], ["N", 0.1667, 0.3333, 0.1818], ["N", 0.3333, 0.6667, 0.1818], ["N", 0.3333, 0.1667, 0.1818], ["N", 0.5, 0.5, 0.1818], ["N", 0.6667, 0.8333, 0.1818], ["N", 0.5, 0.0, 0.1818], ["N", 0.6667, 0.3333, 0.1818], ["N", 0.8333, 0.6667, 0.1818], ["N", 0.8333, 0.1667, 0.1818], ["Ga", 0.0, 0.5, 0.224], ["Ga", 0.1667, 0.8333, 0.224], ["Ga", 0.0, 0.0, 0.224], ["Ga", 0.1667, 0.3333, 0.224], ["Ga", 0.3333, 0.6667, 0.224], ["Ga", 0.3333, 0.1667, 0.224], ["Ga", 0.5, 0.5, 0.224], ["Ga", 0.6667, 0.8333, 0.224], ["Ga", 0.5, 0.0, 0.224], ["Ga", 0.6667, 0.3333, 0.224], ["Ga", 0.8333, 0.6667, 0.224], ["Ga", 0.8333, 0.1667, 0.224], ["N", 0.1667, 0.6667, 0.2378], ["N", 0.3333, 1.0, 0.2378], ["N", 0.1667, 0.1667, 0.2378], ["N", 0.3333, 0.5, 0.2378], ["N", 0.5, 0.8333, 0.2378], ["N", 0.5, 0.3333, 0.2378], ["N", 0.6667, 0.6667, 0.2378], ["N", 0.8333, 1.0, 0.2378], ["N", 0.6667, 0.1667, 0.2378], ["N", 0.8333, 0.5, 0.2378], ["N", 0.0, 0.8333, 0.2378], ["N", 1.0, 0.3333, 0.2378], ["H", 0.3333, 1.0, 0.2598], ["H", 0.1667, 0.1667, 0.2598], ["H", 0.3333, 0.5, 0.2598], ["H", 0.5, 0.8333, 0.2598], ["H", 0.6667, 0.6667, 0.2598], ["H", 0.6667, 0.1667, 0.2598], ["H", 0.8333, 0.5, 0.2598], ["H", 0.0, 0.8333, 0.2598], ["H", 1.0, 0.3333, 0.2598], ["Al", 0.3476, 0.386, 0.9411], ["Al", 0.4451, 0.3928, 0.7172], ["O", 0.3043, 0.3287, 0.747], ["O", 0.478, 0.5586, 0.6976], ["O", 0.0571, 0.161, 0.8061], ["O", 0.5674, 0.4911, 0.7462], ["O", 0.4795, 0.8442, 0.804], ["Sc", 0.6056, 0.0475, 0.7888], ["O", 0.3319, 0.0496, 0.9084], ["O", 0.7432, 0.5592, 0.6953], ["Sc", 0.8133, 0.36, 0.8138], ["Sc", 0.8491, 0.3388, 0.9347], ["O", 0.1597, 0.8393, 0.859], ["O", 0.0215, 0.362, 0.9102], ["O", 0.7378, 0.9629, 0.7868], ["O", 0.8784, 0.535, 0.7553], ["O", 0.0007, 0.9713, 0.9606], ["O", 0.3358, 0.6922, 0.9611], ["O", 0.489, 0.5166, 0.6455], ["Sc", 0.7387, 0.0494, 0.8558], ["O", 0.0969, 0.95, 0.6873], ["Al", 0.3332, 0.4872, 0.6694], ["O", 0.7958, 0.4393, 0.8507], ["O", 0.9452, 0.1915, 0.8598], ["O", 0.6116, 0.6441, 0.8023], ["O", 0.6539, 0.695, 0.917], ["Sc", 0.1648, 0.0719, 0.9248], ["O", 0.4883, 0.2522, 0.7078], ["O", 0.6884, 0.856, 0.8435], ["Sc", 0.8726, 0.3717, 0.7383], ["Sc", 0.1741, 0.5191, 0.9341], ["O", 0.8642, 0.6844, 0.6463], ["O", 0.9787, 0.4807, 0.6442], ["O", 0.0208, 0.3871, 0.8107], ["O", 0.2043, 0.3414, 0.86], ["O", 0.9998, 0.4805, 0.9603], ["Al", 0.0704, 0.2513, 0.8906], ["O", 0.9064, 0.6518, 0.8079], ["O", 0.8331, 0.1614, 0.9575], ["O", 0.4518, 0.244, 0.8588], ["Sc", 0.8361, 0.0009, 0.9364], ["O", 0.936, 0.7867, 0.7501], ["O", 0.4808, 0.9955, 0.6429], ["O", 0.8668, 0.3623, 0.6954], ["O", 0.0162, 0.1176, 0.7483], ["Sc", 0.0265, 0.6999, 0.8915], ["O", 0.6842, 0.8306, 0.6459], ["O", 0.1292, 0.8846, 0.7941], ["Sc", 0.4396, 0.4678, 0.7808], ["O", 0.8647, 0.7322, 0.8598], ["O", 0.629, 0.3681, 0.8072], ["O", 0.161, 0.8245, 0.6434], ["Sc", 0.4878, 0.1609, 0.6676], ["O", 0.2478, 0.2753, 0.91], ["O", 0.5218, 0.3707, 0.9131], ["Sc", 0.6646, 0.3633, 0.8828], ["O", 0.2023, 0.3753, 0.961], ["Sc", 0.7631, 0.6112, 0.736], ["Al", 0.0209, 0.8447, 0.657], ["Al", 0.6192, 0.8074, 0.8075], ["O", 0.8526, 0.16, 0.6449], ["O", 0.9966, 0.984, 0.6417], ["Al", 0.0046, 0.707, 0.7748], ["O", 0.2955, 0.3107, 0.692], ["O", 0.5347, 0.0076, 0.8693], ["O", 0.6502, 0.1945, 0.9111], ["Sc", 0.8174, 0.4731, 0.6675], ["Sc", 0.3793, 0.0656, 0.7288], ["O", 0.146, 0.6662, 0.7789], ["Sc", 0.9967, 0.9498, 0.7237], ["Sc", 0.7161, 0.5631, 0.8272], ["O", 0.7307, 0.9896, 0.9001], ["O", 0.3272, 0.2037, 0.9582], ["Sc", 0.3634, 0.0158, 0.8647], ["O", 0.4503, 0.0028, 0.9589], ["O", 0.7207, 0.1622, 0.8238], ["Sc", 0.0218, 0.8307, 0.8307], ["Al", 0.5818, 0.0053, 0.9052], ["O", 0.0089, 0.1607, 0.6905], ["Sc", 0.9101, 0.1493, 0.7782], ["Al", 0.1409, 0.5021, 0.7823], ["Sc", 0.3096, 0.8665, 0.7931], ["O", 0.0233, 0.8438, 0.9148], ["O", 0.0508, 0.3856, 0.7522], ["Al", 0.3141, 0.8278, 0.9409], ["O", 0.1813, 0.3363, 0.6442], ["O", 0.8465, 0.6706, 0.9631], ["Al", 0.5089, 0.7138, 0.9348], ["O", 0.3347, 0.6555, 0.6484], ["O", 0.0024, 0.0867, 0.9092], ["Sc", 0.7027, 0.7386, 0.8759], ["O", 0.3328, 0.1558, 0.6445], ["O", 0.8063, 0.8474, 0.6982], ["O", 0.4377, 0.9988, 0.7631], ["O", 0.4634, 0.8418, 0.9194], ["Sc", 0.1448, 0.3114, 0.7218], ["O", 0.1673, 0.8368, 0.9624], ["O", 0.8196, 0.5032, 0.9101], ["Sc", 0.8399, 0.9937, 0.6672], ["Sc", 0.332, 0.8313, 0.6631], ["Sc", 0.3932, 0.3833, 0.8779], ["Al", 0.0736, 0.2841, 0.8326], ["Sc", 0.1919, 0.1497, 0.7744], ["O", 0.4073, 0.0516, 0.8197], ["Sc", 0.1728, 0.1566, 0.6668], ["O", 0.3896, 0.9723, 0.6939], ["O", 0.3721, 0.5427, 0.9199], ["O", 0.3001, 0.5178, 0.7886], ["Sc", 0.0064, 0.3397, 0.6676], ["Sc", 0.681, 0.5376, 0.9367], ["O", 0.5873, 0.5351, 0.8629], ["Al", 0.4651, 0.2331, 0.8199], ["O", 0.3548, 0.2732, 0.8008], ["O", 0.5062, 0.5022, 0.9618], ["O", 0.2005, 0.0363, 0.742], ["O", 0.6705, 0.3442, 0.9596], ["Al", 0.0021, 0.8115, 0.9514], ["O", 0.1787, 0.46, 0.6919], ["O", 0.652, 0.8391, 0.9595], ["O", 0.7706, 0.2211, 0.7679], ["Sc", 0.4876, 0.1861, 0.9372], ["O", 0.654, 0.3232, 0.6458], ["O", 0.1753, 0.6968, 0.9163], ["Sc", 0.6527, 0.6637, 0.6739]]}, "definitions": "The barrier for holes is the channel's valence edge less the insulator's, and that for electrons is the insulator's conduction edge less the channel's. By our own rule, the glass's valence edge passes over one filled level for every 20 anions, which in oxides usually puts it 0.2 to 0.7 eV under the highest, and with nitrogen can put it further. Its conduction edge passes over up to as many empty levels that are spread over fewer than ten atoms.", "run_times": ["r²SCAN and HSE06 on the channel's crystal (4 atoms): 11 s on 16 vCPUs (Intel Xeon).", "melt, quench and vibrations of the glass with PET-MAD, 6 runs (110 atoms): 3,512 to 3,776 s each on 4 vCPUs (AMD EPYC).", "r²SCAN relaxation of the glass in the DFT code, 6 runs (110 atoms): 151 to 468 s each on 16 vCPUs (AMD EPYC).", "levels of the glass in the DFT code, once with HSE06 and twice with dielectric-dependent PBE0, 6 runs (110 atoms): 297 to 659 s each on 16 vCPUs (AMD EPYC, Intel Xeon).", "melt and quench of the insulator on the channel with PET-MAD, 10 runs (292 atoms): 882 to 1,529 s each on 16 vCPUs (AMD EPYC, Intel Xeon).", "r²SCAN relaxation of the stack in the DFT code, 10 runs (382 atoms): 391 to 1,156 s each on 16 vCPUs (Intel Xeon)."]}